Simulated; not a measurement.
{"formula": "Ba2CoWO6", "space_group": "Fm-3m", "property": "surface energy and band edges", "of": {"face": "(1 0 0)", "terminations": ["CoWO4, with O at 1.93 Å beneath it as cut", "O, with 2 Ba at 0.10 Å beneath it as cut"]}, "method": {"name": "r²SCAN+U (U = 2.3 eV on Co and 3 eV on W) on a slab", "program": "dft", "known_error": "Magnets with a gap are untested, and on ten faces of other crystals ionisation energies were on average 0.8 eV too low in r²SCAN and 0.4 eV off in HSE06, and up to 1.7 and 1.1 too low. No slab in those tests had a U."}, "notes": ["The slab was started in the crystal's magnetic order, and no other was tried at the face.", "The band edges are the crystal's own, and leave out the face's states in the gap, which either side may hold.", "The moments are sizes, for each element's outermost atoms, however deep those lie. Each is within a sphere whose radius is about 0.4 of its atom's shortest bond, so a change in that bond at the face changes the value by that alone.", "The cut breaks 24.2 Ba–O (2.87 to 2.88 Å), 3.0 Co–O (2.13 Å) and 3.0 W–O (1.93 Å) bonds per nm², for the two new faces together.", "The slab's two sides differ, so its energy and stress are their means, and any pair of numbers is in the order of the terminations.", "The slab is bare and stoichiometric. A learned potential (PET-OMat) chose its cut and starting positions, from which r²SCAN+U relaxed it, with its middle held. A reconstruction may have been missed.", "The values leave out spin–orbit coupling.", "The remaining notes are on the crystal's structure and ground state.", "In our tests on oxides, the gap in r²SCAN with a U missed measured ones by 0.5 eV on average, and was about as often too wide as too narrow.", "r²SCAN+U can choose the wrong magnetic order, or give one to a crystal that really has none."], "caution": "Some of these results are doubtful; see the notes after them.", "structure": {"cell": {"a": 8.126}, "sites": [["Ba", "8c", 0.25, 0.25, 0.25], ["Co", "4a", 0, 0, 0], ["W", "4b", 0.5, 0.5, 0.5], ["O", "24e", 0.2627, 0, 0]], "relaxed_in": "r²SCAN+U (U = 2.3 eV on Co and 3 eV on W)", "starting_structure": "a measured one from the Crystallography Open Database", "slab": {"atoms": 100, "thickness_A": 20.3, "surface_cell": {"a": 5.75, "b": 11.48, "gamma": 90.0}}}, "values": {"mean_surface_energy_J_per_m2": 1.21, "ionisation_energy_eV": [6.28, 3.65], "electron_affinity_eV": [3.57, 0.94], "filled_surface_states_above_valence_top_eV": 0.72, "mean_tensile_surface_stress_averaged_over_directions_N_per_m": 1.9, "outer_atoms_move_out_from_slab_middle_A": [{"O": -0.01, "W": -0.17, "Co": -0.02}, {"O": -0.01}], "moment_within_spheres_of_topmost_atoms_μB": [{"Co": 2.63}, {"Co": 2.56}], "their_moment_within_spheres_in_the_crystal_μB": [{"Co": 2.65}, {"Co": 2.65}]}, "ground_state": {"method": "r²SCAN+U", "program": "dft", "energy_above_hull_meV_per_atom": 0, "magnetic_order": "antiferromagnetic"}, "notes_on_the_results": {"notes": ["A calculation of the band edges in HSE06 failed.", "In the slab's middle, the orbitals that have a U started from the crystal's own filling. Near its faces they went on from a thinner slab's, which had started from that too. The free atoms were slightly shaken. Some or all of the outer Co ions ended in another filling than the crystal's. The outer ions' other fillings weren't searched, and one may lie lower.", "Another cut of this face gives 1.2 J/m²."]}, "run_times": {"this_property": ["The learned potential PET-OMat, first guess at the structure, which DFT may not use (20 atoms): 10 s on 4 vCPUs (AMD EPYC).", "The learned potential PET-OMat, screening and relaxations of candidate slabs, 4 runs: from 77 s (at most 96 atoms, 1 face) to 5.2 min (at most 200 atoms, 2 faces) on 16 vCPUs (AMD EPYC), summing to 12 min.", "r²SCAN+U relaxation in a fixed cell, 11 runs (spin-polarised): from 70 s (20 atoms, 81 k-points, 5 steps) to 9.5 min (100 atoms, 6 k-points, cell with vacuum, 7 steps) on 16 vCPUs, summing to 53 min.", "r²SCAN+U single point, 15 runs (spin-polarised): from 15 s (20 atoms, 81 k-points) to 6.2 min (120 atoms, 12 k-points, cell with vacuum) on 16 vCPUs (AMD EPYC), summing to 37 min.", "r²SCAN+U single point (20 atoms, 48 k-points, spin-polarised): 46 s on 4 vCPUs (AMD EPYC).", "r²SCAN+U single point with band energies, 4 runs (spin-polarised, cell with vacuum): from 7.4 min (100 atoms, 8 k-points, bands at 22 k-points) to 11 min (120 atoms, 12 k-points, bands at 22 k-points) on 16 vCPUs (AMD EPYC), summing to 36 min.", "r²SCAN+U single point with band energies (20 atoms, 30 k-points, bands at 1 k-point, spin-polarised): 25 s on 4 vCPUs (AMD EPYC).", "HSE06 single point with band energies (20 atoms, 30 k-points, bands at 4 k-points, spin-polarised): 84 s on 16 vCPUs (AMD EPYC).", "HSE06 single point, with its SCF unconverged, 3 runs (80 atoms, spin-polarised, cell with vacuum): from 16 min (4 k-points) to 61 min (6 k-points) on 32 vCPUs, summing to 1.8 h.", "HSE06 single point, with its SCF unconverged (60 atoms, 6 k-points, spin-polarised, cell with vacuum): 12 min on 16 vCPUs (AMD EPYC).", "HSE06 single point, unfinished (80 atoms, 4 k-points, spin-polarised, cell with vacuum): 5.0 h on 32 vCPUs (Intel Xeon).", "HSE06 single point, unfinished (60 atoms, 6 k-points, spin-polarised, cell with vacuum): 5.0 h on 16 vCPUs (AMD EPYC).", "HSE06 single point (60 atoms, 6 k-points, spin-polarised, cell with vacuum): 2.0 h on 32 vCPUs (AMD EPYC).", "Together these used 403 vCPU-hours.", "These runs were for 4 cuts of its faces together."]}}